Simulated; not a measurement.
{"formula": "Mg3Nb2O8", "space_group": "C2/m", "property": "orbital make-up of the electronic states", "method": {"name": "r²SCAN, with Löwdin's projections of the states", "program": "our DFT code", "known_error": "In our tests on 61 crystals, our DFT code and VASP agreed within 0.05 eV on a centre and 1 point on a share nine times in ten, but another choice of orbitals often changes a share by 10 to 60% of itself, and typically moves a centre by 0.1 eV, or by 0.3 for an early metal's d and 0.7 for a metal's p."}, "notes": ["Our DFT code projects the states on free atoms' orbitals, made orthogonal by Löwdin's method, and our own script averages over energy, so counts and shares are approximate.", "A shell's centre is the mean energy of the middle 80% of its filled states, over all its element's atoms, and its marks are the means around their 10% and 90% points. Its count includes its share of the bonds, so a formally empty shell has one too.", "What a shell has below the lowest energy that is counted, as in the 2s bands of N, O and F, is left out, so its count can be short.", "Energies are from the valence-band top, and states are counted down to −12 eV. A shell may have gaps between its marks, so its centre is a mean and needn't be a level. Weight in a distant band can pull a mark far out, and the centre too.", "The shares of the highest filled and the lowest empty state are means over any states that are degenerate with them. Those within 0.3 eV can differ, since a flatter band nearby can outweigh that state.", "The rest of the states lies in shells that aren't named, such as most elements' outer s, or in no orbital, as between the atoms. Most metals' empty p shells aren't projected on, so their neighbours' counts and shares take in part of that weight.", "The remaining notes are on the crystal's structure and ground state.", "In a wide-gap oxide of Ti, V, Nb, Ta, Mo or W, the gap in r²SCAN is typically 0 to 15% below the measured edge of absorption, by our tests."], "structure": {"cell": {"a": 10.475, "b": 6.077, "c": 5.173, "beta": 111.57}, "sites": [["Mg", "2a", 0, 0, 0], ["Mg", "4h", 0, 0.2569, 0.5], ["Nb", "4i", 0.3113, 0, 0.8488], ["O", "4i", 0.1157, 0, 0.7447], ["O", "4i", 0.3834, 0, 0.2315], ["O", "8j", 0.1182, 0.2521, 0.2545]], "relaxed_in": "r²SCAN", "starting_structure": "a calculated one from the Alexandria database"}, "values": {"filled_shells": {"Nb 4d": {"electrons_per_atom": 2.6, "centre_eV": -3.25, "lower_mark_eV": -4.3, "upper_mark_eV": -1.8}, "O 2p": {"electrons_per_atom": 5.1, "centre_eV": -2.08, "lower_mark_eV": -4.0, "upper_mark_eV": -0.6}}, "shares_within_0.3_eV_of_the_valence_band_top_percent": {"O 2p": 96, "Nb 4d": 1, "the rest": 2}, "shares_within_0.3_eV_of_the_conduction_band_bottom_percent": {"Nb 4d": 68, "O 2p": 23, "the rest": 8}, "shares_of_the_highest_filled_state_percent": {"O 2p": 97, "Nb 4d": 1, "the rest": 2}, "shares_of_the_lowest_empty_state_percent": {"Nb 4d": 71, "O 2p": 26, "the rest": 3}}, "ground_state": {"method": "r²SCAN", "program": "our DFT code", "energy_above_hull_meV_per_atom": 47, "magnetic_order": "none"}, "run_times": {"this_property": ["Our DFT code, r²SCAN single point with density of states (13 atoms, 5×5×5 k-mesh, 1,452-point k-mesh for the density of states): 19 s on 16 vCPUs (AMD EPYC)."]}}